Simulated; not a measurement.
{"formula": "Sr6ZnRu2O12", "space_group": "C2/m", "property": "refractive index and optical absorption", "method": {"name": "r²SCAN by independent particles, moved to HSE06's gap, without excitons, local fields, phonons or spin–orbit coupling", "program": "dft", "known_error": "We have no test on magnets, and in our tests on 54 other crystals with direct gaps over 1.2 eV, it missed the refractive index measured below the gap by 3% on average."}, "notes": ["In a magnet one shift for all transitions is crude, and those within an ion's own shell, which colour many such crystals, are missing.", "The onsets share the error of HSE06's gap. In our one test on a magnet of a 4d or 5d metal HSE06's gap was about 2 eV wider than the measured one, and in 44 magnetic insulators of 3d metals it missed by 0.7 eV on average.", "Coordinates of k are in the reciprocal axes of the conventional cell.", "The remaining notes are on the crystal's structure and ground state.", "r²SCAN can choose the wrong magnetic order, or give one to a crystal that really has none."], "caution": "The crystal's structure or ground state is in some doubt; see the notes after the results.", "structure": {"cell": {"a": 16.658, "b": 5.558, "c": 6.867, "beta": 113.82}, "sites": [["Sr", "4i", 0.1126, 0, 0.7093], ["Sr", "4i", 0.2079, 0, 0.2901], ["Sr", "4i", 0.4516, 0, 0.7136], ["Zn", "2a", 0, 0, 0], ["Ru", "4i", 0.3331, 0, 0.0012], ["O", "4e", 0.25, 0.25, 0], ["O", "4i", 0.0559, 0, 0.3294], ["O", "4i", 0.2799, 0, 0.6825], ["O", "4i", 0.385, 0, 0.3173], ["O", "8j", 0.0872, 0.2609, 0]], "relaxed_in": "r²SCAN", "starting_structure": "a calculated one from the Materials Project"}, "values": {"refractive_index_at_long_wavelengths": 2.28, "electronic_permittivity": 5.19, "refractive_index_at_589_nm": 2.51, "refractive_index_at_589_nm_by_polarisation": {"perpendicular to the ab plane": 2.33, "along b": 2.58, "along a": 2.6}, "birefringence_at_long_wavelengths": 0.138, "birefringence_at_589_nm": 0.263, "abbe_number": null, "onset_of_direct_absorption_at_1_per_μm_eV": 2.62, "onset_above_band_gap_eV": 0.09, "onset_of_direct_absorption_at_10_per_μm_eV": 2.71, "direct_absorption_at_589_nm_per_μm": 0, "efficiency_of_an_ideal_solar_cell_0.5_μm_thick_by_direct_absorption_percent": 10.4}, "ground_state": {"method": "r²SCAN", "program": "dft", "energy_above_hull_meV_per_atom": 0, "magnetic_order": "antiferromagnetic"}, "notes_on_the_results": {"notes": ["Every transition is moved up by 1.04 eV, which makes the least direct gap 2.52 eV, as in HSE06. That is also its band gap.", "The transition across r²SCAN's least direct gap, at the zone-boundary point k = (1, 0, −0.5), is weak: its Kane energy 2|p|²/m is 0.02 eV, as a mean over polarisations. The first transition at that point whose mean Kane energy is 1 eV or more lies 1.80 eV higher.", "The polarisations' onsets lie close together: their spread, from where one reaches 1 per μm to where all do, is 0.07 eV.", "Up to 10 eV, the mean ε₂, smoothed, has 5 peaks, of which the lowest in energy and the most prominent are 5.3 at 2.8 eV, 6.1 at 4.5 eV, 3.7 at 6.6 eV and 5.1 at 8.0 eV.", "The mean index rises by 0.4208 from 656 to 486 nm, for an Abbe number of 3.6, which doesn't count, since the crystal absorbs at or near those wavelengths.", "Sunlight (AM1.5G) offers 5.9 mA/cm² above the band gap of 2.52 eV, of which a film 500 nm thick on a mirror, with no reflection at its front, absorbs 5.1. With only the radiative loss of a perfect absorber with that gap, a film's efficiency would be 10.4%.", "The remaining notes are on the crystal's structure and ground state.", "Without a U, the gap in r²SCAN of a compound with moments on an open d shell can be several times too narrow.", "The ground state leaves out spin–orbit coupling, which is strong on Ru, and can change or remove the moments, and with them the order and any gap."]}, "run_times": {"this_property": ["HSE06 single point with band energies (21 atoms, 36 k-points, bands at 5 k-points, spin-polarised): 2.0 min on 16 vCPUs (AMD EPYC).", "r²SCAN single point with independent-particle optics, 2 runs (21 atoms, 196 k-points, spin-polarised): 95 s (1 k-point for the optics, 68 empty bands) and 21 min (103 empty bands) on 16 vCPUs (AMD EPYC).", "Together these used 6.5 vCPU-hours."]}}